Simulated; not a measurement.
{"formula": "LaMgTl", "space_group": "P-62m", "property": "plasma frequency and Fermi velocity", "method": {"name": "r²SCAN", "program": "The DFT code and BoltzTraP2 26.3.1", "known_error": "In our tests on 28 metals, its plasma frequencies missed the measured ones by 13% in the median and were mostly too high, most of all in the magnets Fe and FeSn, at 1.7 and 2.6 times the measured."}, "notes": ["BoltzTraP2 interpolated the bands from 462 irreducible k-points. The sums over the Fermi surface are at 300 K, without spin–orbit coupling. The plasma frequency is Drude's, unscreened. All electrons are taken to have one mean free path λ, which isn't calculated. Correlations that make electrons heavier are left out."], "caution": "Some of these results are doubtful; see the notes after them.", "structure": {"cell": {"a": 7.854, "c": 4.826}, "sites": [["La", "3f", 0.4251, 0, 0], ["Mg", "3g", 0.7587, 0, 0.5], ["Tl", "1a", 0, 0, 0], ["Tl", "2d", "1/3", "2/3", 0.5]], "relaxed_in": "r²SCAN", "starting_structure": "a measured one from the Crystallography Open Database"}, "values": {"plasma_frequency_eV": 0.73, "rms_fermi_velocity_1e5_m_per_s": 2.97, "resistivity_times_mean_free_path_1e-16_ohm_m2": 298, "lowest_plasma_frequency_eV": 0.52, "highest_plasma_frequency_eV": 1.02, "resistivity_times_mean_free_path_along_best_axis_1e-16_ohm_m2": 167, "resistivity_times_mean_free_path_along_worst_axis_1e-16_ohm_m2": 493}, "ground_state": {"method": "r²SCAN", "program": "dft", "energy_above_hull_meV_per_atom": 0, "magnetic_order": "none"}, "notes_on_the_results": {"notes": ["The plasma frequency is 0.52 eV in the ab plane and 1.02 along c, with a root mean square of 0.73. On their own k-mesh, these sums have 0.066 states per eV and atom at the Fermi level.", "The resistivity times λ is 493 × 10⁻¹⁶ Ω m² in the ab plane and 167 along c, with a harmonic mean of 298.", "In this method it has few carriers, whose number rests on a slight overlap of the bands, so these figures are only rough.", "The remaining notes are on the crystal's structure and ground state.", "Learned potentials relaxed some other structures of this formula and put them higher, and DFT didn't calculate them, so one may still be lower.", "The ground state's bands, in r²SCAN, touch or overlap only slightly, and that functional can close a real gap.", "Spin–orbit coupling takes the ground state's density of states at the Fermi level from 0.08 to 0.11 per eV per atom."]}, "run_times": {"this_property": ["r²SCAN single point with band energies (9 atoms, 200 k-points, bands at 42 k-points): 33 s on 4 vCPUs (AMD EPYC).", "r²SCAN single point with band energies, 6 runs (9 atoms, 200 k-points): from 11 s (bands at 96 k-points) to 28 s (bands at 320 k-points) on 16 vCPUs (AMD EPYC), summing to 2.1 min.", "BoltzTraP2, band interpolation and Boltzmann transport, 4 runs (9 atoms, 6 bands): from 3 s (42 irreducible k-points) to 5 s (462 irreducible k-points) on 4 vCPUs (AMD EPYC), summing to 15 s.", "Together these used 38 vCPU-minutes."]}}